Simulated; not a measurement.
{"formula": "CaSc2Cu9", "space_group": "R-3m", "property": "electric field gradients and quadrupole couplings", "method": {"name": "r²SCAN", "program": "dft", "known_error": "In our tests on 74 crystals, 83 quadrupole couplings of various elements lay typically 10% from the measured ones, and within 25% four times in five, though small ones can be far off."}, "notes": ["The gradients are for atoms at rest. Vzz is the tensor's principal value of largest size. A coupling is the size of eQVzz/h, for the isotope's tabulated quadrupole moment Q (Stone, IAEA, INDC(NDS)-0833, 2021). A site's number counts its element's sites in the structure's order."], "caution": "Some of these results are doubtful; see the notes after them.", "values": {"sites": {"Ca": {"Vzz_1e21_V_per_m2": 2.18, "asymmetry": 0.0, "isotope": "43Ca", "quadrupole_coupling_size_MHz": 2.15, "highest_NQR_line_MHz": 0.46}, "Sc": {"Vzz_1e21_V_per_m2": 0.23, "asymmetry": 0.0, "isotope": "45Sc", "quadrupole_coupling_size_MHz": 1.22, "highest_NQR_line_MHz": 0.261}, "Cu1": {"Vzz_1e21_V_per_m2": -3.35, "asymmetry": 0.0, "Vzz_axis": "along c", "isotope": "63Cu", "quadrupole_coupling_size_MHz": 17.8, "highest_NQR_line_MHz": 8.92}, "Cu2": {"Vzz_1e21_V_per_m2": -3.43, "asymmetry": 0.0, "Vzz_axis": "along c", "isotope": "63Cu", "quadrupole_coupling_size_MHz": 18.2, "highest_NQR_line_MHz": 9.12}, "Cu3": {"Vzz_1e21_V_per_m2": 4.03, "asymmetry": 0.87, "Vzz_axis": "at right angles to c", "isotope": "63Cu", "quadrupole_coupling_size_MHz": 21.4, "highest_NQR_line_MHz": 12.0}}}, "structure": {"cell": {"a": 5.021, "c": 24.202}, "sites": [["Ca", "3a", 0, 0, 0], ["Sc", "6c", 0, 0, 0.1439], ["Cu", "3b", 0, 0, 0.5], ["Cu", "6c", 0, 0, 0.3328], ["Cu", "18h", 0.1657, 0.8343, 0.2488]], "relaxed_in": "r²SCAN", "starting_structure": "a calculated one from the Alexandria database"}, "ground_state": {"method": "r²SCAN", "program": "dft", "energy_above_hull_meV_per_atom": 22, "magnetic_order": "none"}, "notes_on_the_results": {"notes": ["By Löwdin's projections, Cu1's d orbitals hold 9.72 electrons, and dxy + dx²−y² − (dxz + dyz)/2 − dz² is −0.02, with z along the axis of Vzz; Cu2's d orbitals hold 9.78 electrons, and dxy + dx²−y² − (dxz + dyz)/2 − dz² is +0.02, with z along the axis of Vzz; Cu3's d orbitals hold 9.75 electrons, and dxy + dx²−y² − (dxz + dyz)/2 − dz² is +0.01, with z along the axis of Vzz. These counts move charge from anions to cations, so they compare only between sites with like neighbours, and to about 0.03 electron. A positive imbalance makes Vzz more positive, but uneven p orbitals, which aren't counted, often outweigh it.", "At Ca and Sc, a coarser mesh of k-points may change the gradient by up to a quarter, or by 0.04 × 10²¹ V/m² where it is small.", "Where the asymmetry is near 1, Vzz's sign and axis say little."]}, "run_times": {"this_property": ["r²SCAN single point with electric field gradients (12 atoms, 1,323 k-points): 17 s on 16 vCPUs (AMD EPYC).", "r²SCAN single point with electric field gradients (12 atoms, 500 k-points): 29 s on 4 vCPUs (AMD EPYC).", "r²SCAN single point (12 atoms, 500 k-points): 37 s on 4 vCPUs (AMD EPYC).", "Together these used 8.9 vCPU-minutes."]}}